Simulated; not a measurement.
{"series": "β-Hydride elimination from OEt in Ta(OEt)Z4, in the gas", "what_changes": "the ligand Z, which stays", "about": "These values are gathered from the members' own records, and the series may have further members that aren't given here. A pair of members is compared in the methods that have both. The methods disagree on it if two put it in opposite orders, each by more than any stated margin, and it's otherwise too close to tell if one is within that margin. Signs are counted likewise. A percentage is null where the mean size is within the margin. Agreement between methods doesn't show that they're right.", "quantities": [{"quantity": "the reaction's enthalpy at 298 K, in kJ/mol", "methods_and_checks": ["Single points, in Gaussian bases, on PBE0-D3(BJ) structures, with shared vibrational and spin–orbit terms. CCSD(T) is in a triple-zeta basis, with MP2's correction to quadruple zeta. A member may never have been made. The check that follows covers only the members that are marked as within it. On 16 measured enthalpies of reductive elimination (of H2, CH4, SiH4 or a halogen, mostly from groups 13 and 14), ωB97M-V is off by a mean of 11 kJ/mol (3.7%), and passes the marks that were set beforehand."], "members": [{"member": "TaF4(OEt) (Z = F)", "ωB97M-V": 224.9, "PBE0-D3(BJ)": 231.1, "r²SCAN-D4": 233.0, "ωB97M(2)": 229.9, "CCSD(T)": 235.2}, {"member": "TaCl4(OEt) (Z = Cl)", "ωB97M-V": 216.7, "PBE0-D3(BJ)": 221.4, "r²SCAN-D4": 223.5, "ωB97M(2)": 223.0, "CCSD(T)": 225.8}, {"member": "Ta(OEt)5 (Z = OEt, ethoxo)", "ωB97M-V": 193.5, "PBE0-D3(BJ)": 195.7, "r²SCAN-D4": 198.4, "ωB97M(2)": 195.9, "CCSD(T)": 202.3}], "agreement": {"margin": 4.0, "all methods": {"on_each_member's_sign": {"agree": 3, "disagree": 0}, "on_each_pair's_order": {"agree": 3, "disagree": 0}}, "PBE0-D3(BJ) against ωB97M-V": {"on_each_member's_sign": {"agree": 3, "disagree": 0}, "on_each_pair's_order": {"agree": 3, "disagree": 0}, "mean_difference": 4.37, "mean_absolute_difference_as_percent_of_the_mean_size": 2.1, "mean_absolute_difference_in_changes_between_members_as_percent_of_their_mean_size": 12.7}, "r²SCAN-D4 against ωB97M-V": {"on_each_member's_sign": {"agree": 3, "disagree": 0}, "on_each_pair's_order": {"agree": 3, "disagree": 0}, "mean_difference": 6.6, "mean_absolute_difference_as_percent_of_the_mean_size": 3.1, "mean_absolute_difference_in_changes_between_members_as_percent_of_their_mean_size": 10.2}, "ωB97M(2) against ωB97M-V": {"on_each_member's_sign": {"agree": 3, "disagree": 0}, "on_each_pair's_order": {"agree": 3, "disagree": 0}, "mean_difference": 4.57, "mean_absolute_difference_as_percent_of_the_mean_size": 2.2, "mean_absolute_difference_in_changes_between_members_as_percent_of_their_mean_size": 12.4}, "CCSD(T) against ωB97M-V": {"on_each_member's_sign": {"agree": 3, "disagree": 0}, "on_each_pair's_order": {"agree": 3, "disagree": 0}, "mean_difference": 9.4, "mean_absolute_difference_as_percent_of_the_mean_size": 4.4, "mean_absolute_difference_in_changes_between_members_as_percent_of_their_mean_size": 4.8}}}, {"quantity": "the saddle point's enthalpy over the separate reactants at 298 K, in kJ/mol", "methods_and_checks": ["Single points, in Gaussian bases, on PBE0-D3(BJ) structures, with shared vibrational and spin–orbit terms. CCSD(T) is in a triple-zeta basis, with MP2's correction to quadruple zeta. A member may never have been made. The check that follows covers only the members that are marked as within it. A check on 9 measured activation energies (of β-hydride elimination from alkyls of B, Al and Ga, and of the decay of SiH4, Si2H6 and GeH4) missed its marks, as only 5 gave a saddle in PBE0. With ωB97M-V added for such saddles, 9 of the same cases give one, and ωB97M-V is off by a mean of 10 kJ/mol (6.3%), and most on Si2H6, whose saddle lies under its products. Its changes between like molecules are 83% off, and too few are clear for a verdict."], "members": [{"member": "TaF4(OEt) (Z = F)", "note": "In enthalpy the saddle lies below the separate products, so parting those takes more than this barrier.", "ωB97M-V": 181.8, "PBE0-D3(BJ)": 191.6, "r²SCAN-D4": 185.5, "ωB97M(2)": 185.4, "CCSD(T)": 192.3}, {"member": "TaCl4(OEt) (Z = Cl)", "note": "In enthalpy the saddle lies below the separate products, so parting those takes more than this barrier.", "ωB97M-V": 176.1, "PBE0-D3(BJ)": 184.4, "r²SCAN-D4": 180.9, "ωB97M(2)": 180.0, "CCSD(T)": 186.2}], "agreement": {"margin": 4.0, "all methods": {"on_each_member's_sign": {"agree": 2, "disagree": 0}, "on_each_pair's_order": {"agree": 1, "disagree": 0}}, "PBE0-D3(BJ) against ωB97M-V": {"on_each_member's_sign": {"agree": 2, "disagree": 0}, "on_each_pair's_order": {"agree": 1, "disagree": 0}, "mean_difference": 9.05, "mean_absolute_difference_as_percent_of_the_mean_size": 5.1, "mean_absolute_difference_in_changes_between_members_as_percent_of_their_mean_size": 26.3}, "r²SCAN-D4 against ωB97M-V": {"on_each_member's_sign": {"agree": 2, "disagree": 0}, "on_each_pair's_order": {"agree": 1, "disagree": 0}, "mean_difference": 4.25, "mean_absolute_difference_as_percent_of_the_mean_size": 2.4, "mean_absolute_difference_in_changes_between_members_as_percent_of_their_mean_size": 19.3}, "ωB97M(2) against ωB97M-V": {"on_each_member's_sign": {"agree": 2, "disagree": 0}, "on_each_pair's_order": {"agree": 1, "disagree": 0}, "mean_difference": 3.75, "mean_absolute_difference_as_percent_of_the_mean_size": 2.1, "mean_absolute_difference_in_changes_between_members_as_percent_of_their_mean_size": 5.3}, "CCSD(T) against ωB97M-V": {"on_each_member's_sign": {"agree": 2, "disagree": 0}, "on_each_pair's_order": {"agree": 1, "disagree": 0}, "mean_difference": 10.3, "mean_absolute_difference_as_percent_of_the_mean_size": 5.8, "mean_absolute_difference_in_changes_between_members_as_percent_of_their_mean_size": 7.0}}}]}